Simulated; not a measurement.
{"formula": "Ca2RhGe", "space_group": "Amm2", "property": "Bader charges", "method": {"name": "r²SCAN, with Bader's analysis of the density", "program": "our DFT code", "known_error": "In our tests on over 100 crystals, our DFT code's and VASP's mean charges of an element differed by 0.01 e in the median, and by about 0.3 e at most, in perchlorates, where our DFT code's match a calculation with all the electrons."}, "notes": ["A Bader charge is not an oxidation state: in a salt it's usually smaller, and in an alloy it also counts how the atoms share the space.", "Our own script averages the atoms' charges, and gives any maximum of the density on a bond between two like atoms of a non-metal or metalloid to those atoms.", "Electrons between the atoms, as in an electride, count as an atom's unless the density has a maximum there."], "structure": {"cell": {"a": 4.203, "b": 4.482, "c": 10.354}, "sites": [["Ca", "2a", 0, 0, 0], ["Ca", "2b", 0.5, 0, 0.2864], ["Rh", "2a", 0, 0, 0.7], ["Ge", "2b", 0.5, 0, 0.5884]], "relaxed_in": "r²SCAN", "starting_structure": "a calculated one from the Alexandria database"}, "values": {"mean_charges_e": {"Ca": 1.35, "Rh": -1.6, "Ge": -1.1}, "mean_basin_volumes_Å3": {"Ca": 15.5, "Rh": 34.5, "Ge": 31.9}}, "ground_state": {"method": "r²SCAN", "program": "our DFT code", "energy_above_hull_meV_per_atom": 90, "magnetic_order": "none"}, "run_times": {"this_property": ["Our DFT code, r²SCAN single point with Bader charges (4 atoms, 2,160 k-points): 38 s on 4 vCPUs (AMD EPYC)."]}}